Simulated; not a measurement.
{"formula": "BaGe2F6", "space_group": "C2/c", "property": "Seebeck coefficient against doping and temperature", "of": {"carriers": "electrons"}, "method": {"name": "Boltzmann equation at a constant relaxation time, on HSE06's bands with spin–orbit coupling, as our own script fitted them to its levels and r²SCAN's", "program": "The DFT code and BoltzTraP2 26.3.1", "known_error": "In our only tests with gaps over 1 eV in r²SCAN, on three oxides and TiCoSb, whose gaps reach 2.2 eV, it fell short of all 14 measured coefficients, typically by a third."}, "notes": ["BoltzTraP2 interpolated the bands from 250 k-points that symmetry leaves distinct, and misses further points near the edges by about 1 meV.", "Each mass is that of one parabolic band with as many electrons and the same conductivity or Seebeck coefficient.", "The values without an axis are for grains of all orientations side by side. In so low a symmetry the axes are the conductivity's principal ones, which are found anew at each doping and temperature.", "While one sign of carrier conducts, the coefficient depends on how the relaxation time changes with energy, and not on its length. The second set of values has scattering in proportion to the density of states, which in doped crystals missed measurements by more, nearly always falling short, and sometimes had the wrong sign.", "Doping only moves the Fermi level in the static crystal's bands, which is crude at 10²¹ per cm³. Phonon drag and polarons are left out, and whether the crystal can be so doped or so heated isn't calculated.", "The remaining notes are on the crystal's structure and ground state.", "The gap of a halide in r²SCAN is typically 25 to 35% too narrow, by our tests."], "caution": "Some of these results are doubtful; see the notes after them.", "values": {"net_doping_per_cm3": [1e+18, 1e+19, 1e+20, 1e+21], "seebeck_coefficient_microvolt_per_K": {"300 K": [-700, -502, -306, -119], "600 K": [-760, -562, -364, -166], "900 K": [-788, -590, -392, -192]}, "seebeck_coefficient_with_scattering_by_density_of_states_microvolt_per_K": {"300 K": [-650, -452, -262, -114], "600 K": [-753, -555, -358, -172], "900 K": [-790, -592, -394, -198]}, "seebeck_coefficient_by_axis_microvolt_per_K": {"best conducting": {"300 K": [-700, -502, -305, -117], "600 K": [-756, -557, -359, -160], "900 K": [-780, -581, -382, -181]}, "second": {"300 K": [-693, -494, -298, -115], "600 K": [-760, -562, -364, -170], "900 K": [-793, -595, -396, -199]}, "third": {"300 K": [-717, -518, -322, -129], "600 K": [-772, -573, -374, -174], "900 K": [-801, -603, -404, -206]}}, "conductivity_over_relaxation_time_1e18_per_ohm_m_s": {"300 K": [0.014, 0.14, 1.4, 12], "600 K": [0.011, 0.11, 1.1, 9.9], "900 K": [0.0094, 0.094, 0.94, 8.8]}, "conductivity_over_relaxation_time_by_axis_1e18_per_ohm_m_s": {"best conducting": {"300 K": [0.021, 0.21, 2.0, 17], "600 K": [0.016, 0.16, 1.6, 14], "900 K": [0.013, 0.13, 1.3, 12]}, "second": {"300 K": [0.014, 0.14, 1.4, 11], "600 K": [0.011, 0.11, 1.0, 9.6], "900 K": [0.0092, 0.092, 0.91, 8.7]}, "third": {"300 K": [0.0072, 0.072, 0.71, 6.7], "600 K": [0.0063, 0.063, 0.63, 5.9], "900 K": [0.0058, 0.058, 0.57, 5.5]}}, "fermi_level_above_the_conduction_band_bottom_eV": {"300 K": [-0.15, -0.09, -0.03, 0.05], "600 K": [-0.35, -0.23, -0.11, 0.02], "900 K": [-0.57, -0.39, -0.21, -0.01]}, "conductivity_mass_in_electron_masses": {"300 K": [2.0, 2.0, 2.1, 2.4], "600 K": [2.6, 2.6, 2.6, 2.8], "900 K": [3.0, 3.0, 3.0, 3.2]}, "seebeck_mass_in_electron_masses": {"300 K": [5.0, 5.0, 4.9, 4.5], "600 K": [3.9, 3.9, 3.9, 3.5], "900 K": [3.3, 3.3, 3.2, 3.0]}, "highest_power_factor_over_relaxation_time_1e10_W_per_m_K2_s": {"300 K": 19, "600 K": 28, "900 K": 32}, "doping_at_that_power_factor_per_cm3": {"300 K": 5e+20, "600 K": 8e+20, "900 K": 1e+21}, "seebeck_coefficient_at_that_power_factor_microvolt_per_K": {"300 K": -176, "600 K": -186, "900 K": -192}, "gap_of_these_bands_eV": 5.74}, "structure": {"cell": {"a": 11.579, "b": 8.097, "c": 8.505, "beta": 126.75}, "sites": [["Ba", "4e", 0, 0.1492, 0.25], ["Ge", "8f", 0.1665, 0.3982, 0.7481], ["F", "8f", 0.1075, 0.3884, 0.1582], ["F", "8f", 0.141, 0.031, 0.0837], ["F", "8f", 0.1976, 0.3661, 0.5592]], "relaxed_in": "r²SCAN", "starting_structure": "a calculated one from the Alexandria database"}, "ground_state": {"method": "r²SCAN", "program": "dft", "energy_above_hull_meV_per_atom": 60, "magnetic_order": "none"}, "notes_on_the_results": {"notes": ["The bands are r²SCAN's, corrected by a fit to HSE06's own levels at 37 k-points. Near the edges the fit misses a point that is left out of it by about 3 meV, on average.", "The bands have a gap of 5.74 eV, against a gap of 4.99 eV in r²SCAN with spin–orbit coupling.", "Within 0.3 eV of their bottom, the conduction bands have minima at a point near k = (0.05, 0.58, 0.28) (4 valleys), at a point near k = (1, 0.37, −0.5) (2 valleys, 0.09 eV higher) and at a point near k = (0.02, 0.18, 0) (2 valleys, 0.27 eV higher). Here k is in the reciprocal axes of the conventional cell. Valleys with a barrier of under 15 meV between them count as one.", "The highest power factor is sought among the dopings of 10¹⁷ to 10²¹ per cm³ that give the coefficient the carriers' own sign, and leave the Fermi level within 0.5 eV of the gap. At 900 K it is still rising at one of those limits."]}, "run_times": {"this_property": ["r²SCAN+SOC single point with band energies, 8 runs (18 atoms, 32 k-points): from 14 s (bands at 19 k-points) to 1.9 min (bands at 72 k-points) on 16 vCPUs, summing to 6.4 min.", "Gaussian-process model of a hybrid's correction to the bands, 3 runs: 1 s each on 4 vCPUs (AMD EPYC), summing to 3 s.", "HSE06+SOC single point with band energies, 3 runs (18 atoms, 16 k-points, light settings): from 1.8 min to 2.2 min (both of those: bands at 9 k-points) on 32 vCPUs (Intel Xeon), summing to 5.8 min.", "BoltzTraP2, band interpolation and Boltzmann transport (18 atoms, 10 bands, 250 irreducible k-points): 5 s on 4 vCPUs (AMD EPYC).", "BoltzTraP2, band interpolation and search for valleys (18 atoms, 10 bands, 250 irreducible k-points): 3 s on 4 vCPUs (AMD EPYC).", "Together these used 4.8 vCPU-hours."]}}